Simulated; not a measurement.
{"property": "XPS core-level shifts at a defect", "host": "diamond", "formula": "C", "space_group": "Fd-3m", "defect": "Al on a site of C next to Si on a site of C", "symbol": "Al_C–Si_C(+1)", "charge": 1, "series": ["Core-level shifts of Al in diamond", "Core-level shifts of Si in diamond", "Core-level shifts of the host's atoms around a guest on a site of C next to Si on a site of C in diamond"], "method": "Every value is calculated by DFT, and not measured, in the plane-wave PAW program VASP 6.6.1. The cell has 216 sites, on a lattice from r²SCAN in our DFT code, with one mean-value k-point, a cutoff of 410 eV and the PAW files Al_GW, C and Si_GW. The start is the lowest state of this charge in an earlier search of many sites, shapes and spins, in r²SCAN and HSE06. Its relaxation is in the meta-GGA r²SCAN, as a closed shell. That state's bonds, charges and core levels are used to choose at most three atoms, within 5.5 Å of the defect. On that structure, r²SCAN, the screened hybrid HSE06 and the GGA PBEsol give each one's binding energy as the difference of two total energies (ΔSCF), without and with a whole core hole. Its electron leaves the cell, the valence electrons relax, and the atoms and the other core electrons are held. The hole has no spin, and there is no spin–orbit coupling. Such an energy holds a constant of the PAW file, so only its shift is given, from a reference in the same supercell. Our own code aligns each cell with the perfect one by its far atoms' core levels, and takes out the potential of a charged defect's images, as Kumagai and Oba's point charges (Phys. Rev. B 89, 195205) in the crystal's calculated static permittivity. The warm-ups start from neutral atoms' density, which in a charged cell draws a harmless warning from VASP's mixer (BRMIX).", "definitions": "A positive shift is to a higher binding energy. It's that between two peaks of one sample, with one Fermi level, in the limit of few defects. A defect that moves the Fermi level also moves all the peaks together, which isn't counted. A charged defect's own potential is counted, with no screening by free carriers or by a nearby defect of the other sign. The initial-state part is from the Kohn–Sham core level in the ground state, and the screening part is the rest, which is negative where the electrons screen the hole better than at the reference. The final state is the one that an SCF with a closed shell reached, and there are no satellites, widths or intensities. Few atoms lie beside a dilute defect, so a shift doesn't show that its peak could be seen. A small v is a vacancy.", "lab_check": "This method missed its lab check, whose mark was a mean miss of 25%. On 36 shifts of a host's atom with one or two known bonds changed, r²SCAN's mean miss was 0.63 eV, or 56% of the measured shifts' mean size (59% in HSE06 and 52% in PBEsol). Of the 34 that were measured at 0.3 eV or more, it gave 33 the right sign and 1 almost no shift, but it gave the smaller shift of Si–H in silicon the wrong sign. All are lines of O, C, Si, Ge or As, so no metal's line was checked, and none was measured at a lone defect in a bulk crystal. They are of the same bond at a surface, at an interface or in a film, where its strain, screening and charge differ. Our shift was too large in 13 of the 14 where our defect was charged (mostly O–H), and too small in 15 of the 22 where it was neutral. On 6 shifts between two forms of a guest, mostly in heavily doped or implanted samples, r²SCAN's mean miss was 2.55 eV (89%), with every sign right. Most of that miss is from two shifts in SiO₂ between forms of opposite charge, which it made about 2.5 times too large.", "known_error": "In our tests in r²SCAN, a cell about twice as large moved 35 shifts at 16 charged defects by a mean 0.02 eV (1.5% of their mean size) and at most 0.08, and 12 shifts at 6 neutral ones by a mean 0.04 eV (6%) and at most 0.15, at a deep defect in silicon. A cutoff of 600 eV with harder PAW files for the light elements moved 20 shifts by a mean 0.01 eV (0.7%). Like atoms' core levels in the perfect cells differ by up to 0.04 eV, and mostly by under 0.01, so a shift of under 0.1 eV means little. Searching 61 defects again, with three times the random moves, found a lower state at 7 of their 183 stable charges (4%).", "notes": ["With one k-point, atoms that should be alike beside a deep defect in silicon can differ in their places and shifts, and the most shifted of them is the one given. This host has shown the same error.", "In our tests on a few gas molecules, the frozen core of this PAW file for Al put two Al 2p shifts a mean 0.15 eV (12%) off all-electron ΔSCF's in PySCF.", "In our tests on a few gas molecules, the frozen core of this PAW file for Si made Si 2p shifts about 10% larger than all-electron ΔSCF's in PySCF with bonds to F or Cl, and about 20% with bonds to O."], "lines": [{"line": "Al 2p", "atom": "Al1", "which": "the defect's own Al", "neighbours_in_r²SCAN": "9 C at 1.78 to 2.17 Å and 1 Si at 2.22 Å", "against": "the line of Al_C(-1) in the same crystal", "shift_eV": {"r²SCAN": 5.27, "HSE06": 5.38, "PBEsol": 5.08}, "agreement_between_methods": "The three methods agree on the sign. They span 0.30 eV, or 6% of their mean size.", "parts_in_r²SCAN_eV": {"initial_state": 5.25, "screening": 0.02}, "alignment_and_images_included_in_r²SCAN_eV": 1.33, "reference_sites_in_r²SCAN": [{"neighbours": "4 C at 1.77 Å"}]}, {"line": "Si 2p", "atom": "Si2", "which": "the defect's own Si", "neighbours_in_r²SCAN": "3 C at 1.79 Å and 1 Al at 2.22 Å", "against": "the line of Si_C(0) in the same crystal", "shift_eV": {"r²SCAN": 1.61, "HSE06": 1.79, "PBEsol": 1.55}, "agreement_between_methods": "The three methods agree on the sign. They span 0.24 eV, or 15% of their mean size.", "parts_in_r²SCAN_eV": {"initial_state": 1.98, "screening": -0.37}, "alignment_and_images_included_in_r²SCAN_eV": 0.67, "reference_sites_in_r²SCAN": [{"neighbours": "4 C at 1.72 Å"}]}, {"line": "C 1s", "atom": "C7", "which": "the C whose bonds the defect changes most, or one of several such, which is on or near a site of its own, 1.8 Å from the nearest part of the defect", "neighbours_in_r²SCAN": "3 C at 1.52 to 1.54 Å and 1 Si at 1.79 Å", "against": "the line of C in the perfect crystal", "shift_eV": {"r²SCAN": -0.68, "HSE06": -0.68, "PBEsol": -0.62}, "agreement_between_methods": "The three methods agree on the sign. They span 0.06 eV, or 9% of their mean size.", "parts_in_r²SCAN_eV": {"initial_state": -0.65, "screening": -0.03}, "alignment_and_images_included_in_r²SCAN_eV": 0.73, "reference_sites_in_r²SCAN": [{"neighbours": "4 C at 1.54 Å"}]}], "structure_in_r²SCAN": {"shape": "One Al lies between the sites, with 9 C at 1.78 to 2.17 Å and 1 Si at 2.22 Å. One Si lies 0.32 Å from a 4-fold site of C, with 3 C at 1.79 Å and 1 Al at 2.22 Å. A 4-fold site of C is empty, 1.00 Å from the Al and 1.22 Å from the Si. Those two atoms are 2.22 Å apart.", "largest_force_eV_per_Å": 0.02, "triplet_above_the_closed_shell_at_this_structure_and_k_point_eV": 3.39, "nearest_and_most_shifted_atoms": {"columns": "atom, x, y and z (Å from the defect's middle), and initial-state shift (eV; Al 2p, C 1s and Si 2p) from its own site in the perfect crystal, or for one of the defect's own atoms from its reference", "rows": ["Al1 0.621 -0.621 0.621 +5.25", "Si2 -0.664 0.664 -0.663 +1.98", "C3 -1.086 -0.967 0.968 +0.04", "C4 0.968 1.086 0.968 +0.04", "C5 0.971 -0.971 -1.085 +0.02", "C6 -1.782 -0.167 -1.782 -0.65", "C7 -1.783 1.783 0.165 -0.65", "C8 0.167 1.782 -1.782 -0.65", "C9 1.874 0.025 1.873 +2.11", "C10 -0.024 -1.874 1.873 +2.11", "C11 1.875 -1.875 -0.027 +2.10", "C12 2.751 -0.919 0.917 +1.89", "C13 0.918 -0.918 2.750 +1.89", "C14 0.919 -2.751 0.917 +1.89", "C15 -1.818 -0.040 1.870 +0.67", "C16 0.041 -1.870 -1.818 +0.67", "C17 2.740 0.882 2.739 +1.07", "C18 -0.882 -2.740 2.739 +1.07"]}, "references": {"Al_C(-1)": "One Al lies on a 4-fold site of C, with 4 C at 1.77 Å.", "Si_C(0)": "One Si lies on a 4-fold site of C, with 4 C at 1.72 Å."}, "primitive_cell_Å": ["0.0000 1.7799 -1.7799", "-1.7799 -1.7799 0.0000", "0.0000 1.7799 1.7799"], "supercell_matrix": [[-3, 0, 3], [-3, 0, -3], [-3, -6, -3]], "nearest_image_Å": 10.7}, "run_times": ["r²SCAN relaxation in VASP, with core levels and a triplet's single point, 2 runs (216 atoms): 395 to 411 s each on 16 vCPUs (AMD EPYC, Intel Xeon).", "r²SCAN relaxation of the perfect cell in VASP, with core levels and Bader charges (216 atoms): 156 s on 16 vCPUs (AMD EPYC).", "r²SCAN relaxation in VASP, with core levels, a triplet's single point and Bader charges (216 atoms): 265 s on 16 vCPUs (AMD EPYC).", "r²SCAN single point in VASP, and its Bader charges in critic2 (216 atoms): 141 s on 16 vCPUs (AMD EPYC).", "r²SCAN single points without a core hole and with each, in VASP, from a semilocal warm-up, 4 runs (216 atoms): 120 to 472 s each on 16 vCPUs (AMD EPYC, Intel Xeon).", "HSE06 single point without a core hole, in VASP, from a semilocal warm-up, 4 runs (216 atoms): 224 to 502 s each on 16 vCPUs (AMD EPYC, Intel Xeon).", "HSE06 single point with a core hole, in VASP, from a semilocal warm-up, 6 runs (216 atoms): 319 to 553 s each on 16 vCPUs (AMD EPYC, Intel Xeon).", "PBEsol single points without a core hole and with each, in VASP, from a semilocal warm-up, 4 runs (216 atoms): 115 to 157 s each on 16 vCPUs (AMD EPYC).", "PBEsol single point without a core hole, in VASP, from a semilocal warm-up (216 atoms): 80 s on 16 vCPUs (AMD EPYC)."]}